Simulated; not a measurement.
{"formula": "CuSCN", "space_group": "R3m", "property": "point defect", "of": {"defect": "N on S's site"}, "method": {"name": "r²SCAN supercell at one k-point, searched from several starting structures in PBEsol, relaxed in VASP, given its energies by single points in our DFT code, corrected for its size, and set against HSE06's band edges", "program": "VASP 6.6.1 for the supercells' structures, with our DFT code for their energies, our DFT code for the band edges and the permittivity, and pydefect 0.10.1 for the correction", "known_error": "This sort of defect wasn't checked systematically, but donors' levels deeper than 0.1 eV were 0.4 eV from measured ones on average, and anion vacancies' 0.6 eV; formation energies were 0.5 eV off for Schottky and Frenkel pairs, nearly all in halides, and a like calculation of neutral oxygen vacancies was 0.8 eV off. All those tests but the oxygen vacancies' had VASP's energies for the supercells, and not our DFT code's. The cells weren't relaxed again in our DFT code, which would usually change the energies only slightly."}, "notes": ["Charges from +1 to −1 were calculated, in a supercell of 48 atoms whose images lie 9.6 Å apart. There, at one mean-value k-point, away from Γ, VASP relaxed ten defect structures with PBEsol, and then, with r²SCAN, the best at each charge that the defect held. A relaxation stops, often at its first step in the second functional, once it is predicted to gain under 4 meV more in the first or 8 meV in the second, and that gain is counted. One that runs out of steps may have up to 50 meV left. The size correction (after Kumagai and Oba) uses a static permittivity of 4.8 to 6.4 by axis.", "The remaining notes are on the crystal's structure and ground state.", "r²SCAN puts Cu's and Ag's filled d levels too high, so such a compound's gap is typically 0.6 to 1.1 eV too narrow, and can close."], "caution": "Some of these results are doubtful; see the notes after them.", "values": {"host_band_gap_eV": 3.42, "stable_charges": [0, -1], "transition_levels": [{"charges": "0/-1", "above_valence_band_eV": 0.89, "below_conduction_band_eV": 2.53}], "formation_energy_with_fermi_level_at_valence_band_top_eV": {"0": 0.63, "-1": 1.52}, "formation_energy_with_fermi_level_in_mid_gap_eV": -0.19, "growth_for_these_energies": {"chemical_potentials_from_elements_at_0_K_eV": {"N": 0.0, "S": -0.42}, "in_equilibrium_with": ["the phases into which the crystal would decompose, in its place", "solid CuS from our own calculations", "solid Cu₃S₂ (structure by analogy)"]}, "opposite_growth": {"chemical_potentials_from_elements_at_0_K_eV": {"N": 0.0, "S": 0.0}, "in_equilibrium_with": ["the phases into which the crystal would decompose, in its place", "elemental S"], "adds_to_formation_energy_eV": 0.42}, "unpaired_electrons": {"0": 1, "-1": 0}}, "structure": {"cell": {"a": 3.788, "c": 16.377}, "sites": [["Cu", "3a", 0, 0, 0], ["C", "3a", 0, 0, 0.1862], ["N", "3a", 0, 0, 0.115], ["S", "3a", 0, 0, 0.2876]], "relaxed_in": "r²SCAN", "starting_structure": "a calculated one from the Materials Project"}, "ground_state": {"method": "r²SCAN", "program": "our DFT code", "energy_above_hull_meV_per_atom": 286, "magnetic_order": "none"}, "notes_on_the_results": {"notes": ["Aligned by the mean electrostatic potential, HSE06's valence-band top lies 0.64 eV below r²SCAN's, and its conduction-band bottom 0.37 eV above r²SCAN's, whose gap is 2.41 eV with the supercell's settings. Unless it is said below, a deep level stays put while those edges move, so its depth changes by that edge's shift.", "The formation energies and levels are from single points in our DFT code with r²SCAN, at the same k-point, on the structures that VASP relaxed: the perfect cell's and the defect's at charges of +1, 0 and −1, and also as the trapped hole distorts it. The elements' energies are our DFT code's too, as the chemical potentials are. The structures, the spins, the orbitals that decide which states count and the relaxation that follows a capture are VASP's. So are r²SCAN's own gap and band edges above.", "At a charge of −1, it has 1 C at 1.28 Å and 3 Cu at 1.95 Å, where S had 1 C at 1.66 Å and 3 Cu at 2.31 Å, and lies 0.3 Å off the site. At a charge of 0, with one unpaired electron and 57% of the atoms' spin on three Cu and two N, it has 1 C at 1.28 Å and 3 Cu at 1.91 to 2.01 Å, where S had 1 C at 1.66 Å and 3 Cu at 2.31 Å, and lies 0.3 Å off the site.", "By these energies the crystal can't form from N₂ at 1000 K and 1 bar (−1.03 eV for N), so, of the growths that its competing phases allow, the one that needs the least of that gas is taken, whether or not it is the best. These energies put the crystal 282 meV per atom above its competing phases of other formulas, so it is taken as level with them, which narrows the chemical potentials' range or fixes them.", "The following capture's numbers are only for information, and aren't settled, since its level may in truth be shallow. At a charge of 0 the defect can capture an electron from the conduction-band bottom, which frees 2.53 eV. The atoms then move, by 2.7 amu^½ Å in mass-weighted distance, and give 0.11 eV to phonons, so the emission peaks at 2.42 eV. Of that relaxation, 0.06 eV is the correction for the cell's size, mostly for the ions' polarisation beyond it. The motion and its forces are only those within the cell. They relax too little within the cell for the phonons' energy to be told from noise, but by a classical estimate the band is 0.18 eV wide at half its height at 300 K. As it came, that energy is 63 meV, for a Huang–Rhys factor of 1.8, which is only for information. The two states' parabolas cross 12.8 eV up, which is the classical barrier to capture without light. Any error in HSE06's gap passes into these energies.", "With the Fermi level at the valence-band top, the formation energy is 1.81 eV at a charge of +1. By these runs that charge is never stable, and in a larger cell the defect may not keep it.", "With the Fermi level less than 1.90 eV below the conduction-band bottom its energy is below zero, so it would form until it had pushed the Fermi level back. No growth is in equilibrium with so unstable a crystal. Its own atoms' chemical potentials are on average 0.28 eV higher than those that are used, and one element's may be many times that, which would shift the formation energies, but not the levels.", "The depth of the level (0/−1) is nearly all the valence-band top's move to HSE06's and the size correction, so it may in truth be shallow. Only the nearest neighbours are listed, so longer bonds may be left out. HSE06 often makes so wide a gap too narrow, by a few tenths of an eV or, in the widest, by over 2 eV, so levels may lie further from one edge or both than is given, and one just inside the true gap may be missed. The edges' error also passes into the formation energies of charged states, and of those with a shallow or localised carrier."]}, "run_times": {"this_property": ["Our DFT code, r²SCAN single point, 6 runs: from 5 s (4 atoms, 196 k-points) to 26 s (48 atoms, 1 k-point, spin-polarised) on 4 vCPUs (Intel Xeon), summing to 88 s.", "Our DFT code, HSE06 single point with band energies (4 atoms, 196 k-points, bands at 1 k-point): 9 s on 16 vCPUs (AMD EPYC).", "Our DFT code, r²SCAN single point with band energies, 2 runs (4 atoms, 320 k-points): 3 s (bands at 4 k-points) and 5 s (bands at 22 k-points) on 4 vCPUs (Intel Xeon).", "Our DFT code, r²SCAN DFPT Γ-point phonons, permittivity and Born charges with their ground state (4 atoms, 196 k-points, further k-points of its own for the field's response): 38 s on 4 vCPUs (Intel Xeon Platinum 8259CL).", "pydefect, finite-size charge corrections, 18 runs: 2 to 5 s each on 4 vCPUs, summing to 49 s.", "Its runs, timed or not, include those on the perfect crystal, and any on an element, but not those behind its hull of competing phases."]}}